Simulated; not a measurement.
{"property": "capture of carriers at a defect's level", "host": "4H-SiC", "formula": "SiC", "space_group": "P6_3mc", "defect": "an interstitial Ta", "symbol": "Ta_i", "level": "(0/-1)", "series": ["Capture at the levels of Ta_i in 4H-SiC", "Capture at the (0/-1) level of Ta_i in 4H-SiC, alone and with a neighbouring defect", "Capture at the (0/-1) level of interstitials in 4H-SiC", "Capture at the (0/-1) level of interstitial Ta, in several hosts"], "method": "Every value is calculated by DFT, and not measured, in our plane-wave PAW DFT code. Each is under its method's name: the screened hybrid HSE06; DD-r²SCAN, which is r²SCAN with a share of 1/ε∞ = 0.151 of unscreened exact exchange; the middle-range hybrid HISS; or plain r²SCAN, whose gap is too narrow. The cell has 160 sites, on r²SCAN's lattice, with a shifted 2×2×2 k-mesh and smooth cutoffs centred on 390 eV (HSE06, DD-r²SCAN, HISS and r²SCAN). Each charge's start came from a search of many sites, shapes and spins in r²SCAN and HSE06. HSE06 relaxed those starts. To find two states that a downhill path joins, one charge's structure is then given the other charge and relaxed. Each method relaxed both states at those spins, and followed each along the line through the minima, with closed shells kept unpolarised. Lower electronic states were searched for at both minima's structures, and not at the other points. The points take a looser SCF tolerance than the default, which moved a test's energy by under 0.2 meV. Where the carrier leaves its orbital on the defect, the difference of the two curves is extended as a straight line. Levels have Kumagai and Oba's correction (Phys. Rev. B 89, 195205), and count from that method's own band edges. The ions beyond the cell are added, as a second vibration that a point charge displaces, to the relaxation energies, Huang–Rhys factors, light, barriers and cross-sections. Cross-sections follow Alkauskas, Yan and Van de Walle (Phys. Rev. B 90, 075202), on each method's anharmonic curves. All take HSE06's electron–phonon coupling with the bands within 26 meV of the edge, uncorrected for the cell's charge, and a point charge's Sommerfeld factor at HSE06's harmonic mean mass. That analysis is by our own code. There is no spin–orbit coupling, dispersion term, vibrational entropy or narrowing of the gap by vibrations.", "lab_check": {"result": "This kind missed most of the marks that were set before it was compared with measurements. Only its levels passed. The figures are HSE06's, mostly for Si, Ge and GaN, and no gate oxide or silicon nitride was checked.", "levels": "Passed in HSE06 and DD-r²SCAN, and missed in the other two. 55 of 57 were found, and missed by 0.13 eV on average (10% of the gap), and by up to 0.67. DD-r²SCAN's missed by 0.13, HISS's by 0.18 and r²SCAN's by 0.28. Differences within a host missed by 0.14 eV, which is 90% of their mean size, though those over 0.2 eV had the right sign in 93% of pairs. The only three in oxides (Ga₂O₃ and ZnO) were all about 0.4 eV too shallow (34 to 71% of their depth). HSE06's gaps of GaN and AlN are 8% too narrow, and the other hybrids' 5 to 16% too wide. Oxides' gaps may be further off.", "relaxation_energies": "Missed. 20 were too large by 0.17 eV on average (53% of the measured mean), as an offset and not a factor, and the other hybrids' were larger still. In GaN about 0.07 eV of that comes from how the measured ones are defined. Changes within a host were good to 28%, and those over 0.1 eV had the right sign in 96% of pairs. Ten phonon energies were 37% too low, largely as they leave out the ions beyond the cell.", "light": "Missed. All 16 energies were too low, by 0.45 eV on average (17%; DD-r²SCAN's missed by 12% and HISS's by 11%) and by up to 1.3 in ZnO, though changes over 0.2 eV within a host all had the right sign. Ten widths in GaN were within 11% on average, but their order was unreliable.", "cross_sections": "Missed badly. 30 of 44 got a value. The 16 that release under three times their relaxation energy were off by a median factor of 10, and by up to 10⁵. The other 14 were off by a median factor of about 6,000, and by up to 10¹⁰ or more, nearly all too low, as were all 7 at attractive centres.", "barriers": "Missed. The cross-sections' own had a value for only 11, which missed by 0.02 eV on average, or as much as their size. Of the 16 classical barriers on the curves, 8 were under 0.1 eV, and the rest were 0.12 to 2.3 eV. So a high barrier or a small cross-section here doesn't show that the real capture is slow."}, "known_error": "A random sample, of 69 levels of 25 defects, was repeated in HSE06 in a cell about twice as large, at one k-point. In gaps over 2 eV the levels moved by 0.3% of the gap on average, the relaxation energies by 1.5% of their mean and the barriers by 5% of theirs. In narrower gaps those were 1.3%, 7% and 27%, the last mostly in a few cases. Cross-sections typically moved under twofold, but at worst by over 10⁵ (in Ge). By the later, fuller set of those repeats, about one in nine distances between the minima, and one in seven Huang–Rhys factors, moved by 10% or more. Searching 26 crossings in all coordinates changed their barriers by about 20% of their mean, and lowered 5 by over 0.1 eV. In a small cell, VASP's HSE06 repeated 172 sums of the two relaxation energies to 0.3% of their mean in the wider gaps, and to 0.5% in the narrower. In one more it ended in another electronic state, and was 55% higher. A barrier that rests on an extended curve is rough. Searching 47 defects again, with three times the random moves, found a state that was over 0.1 eV lower at 5 of their 154 stable charges (3%), all in oxides.", "definitions": "Q is the mass-weighted distance along the straight line from the higher charge's minimum (x = 0) to the lower's (x = 1). A charge's relaxation energy is its energy at the other's structure above its own minimum. Its phonon energy is from the cell's curvature along Q about that minimum, and its Huang–Rhys factor counts the phonons in its relaxation. A barrier on the curves is the least classical energy at which the two states meet, with the carrier at its band's edge. Tunnelling or a crossing off the line can make a real activation energy far lower, and a repulsive centre's field adds to it. Marcus's is (released − λ)²/4λ, for the mean relaxation energy λ, where the two are within twofold. A capture is inverted if it releases more than the final charge's relaxation energy. Light's energies are vertical ones, between the level and that band's edge. They're given where they lie in the gap and both charges keep the carrier on the defect, and don't show that it glows. A width is at half height, for a Gaussian. It takes one vibration along the line for all those in the cell, and so is narrower than they would give wherever soft and stiff ones both take part. A cross-section is for direct capture by many phonons alone, into one final structure, and is the coefficient over √(3kT/m), with the density-of-states mass. It leaves out capture through excited or hydrogen-like states, other vibrations, Auger capture and light, so a real one can be far larger. The carrier is taken to be in its band, though many oxides trap holes by themselves. A host's atom between the sites, with an empty site beside it, has sometimes just swung aside by about 1 Å, with its bonds whole. A small v is a vacancy.", "band_gap_eV": {"HSE06": 3.14, "DD-r²SCAN": 3.5, "HISS": 3.68, "r²SCAN": 2.61}, "level_above_valence_band_eV": {"HSE06": 2.75, "DD-r²SCAN": 2.95, "HISS": 3.21, "r²SCAN": 2.34}, "distance_between_the_minima_u½Å": {"HSE06": 1.03, "DD-r²SCAN": 1.04, "HISS": 1.15, "r²SCAN": 0.97}, "longest_move_of_an_atom_Å": {"HSE06": 0.09, "DD-r²SCAN": 0.09, "HISS": 0.1, "r²SCAN": 0.08}, "part_of_each_relaxation_energy_from_ions_beyond_the_cell_eV": 0.09, "states": [{"charge": 0, "net_spin_μB": 1, "structure_in_HSE06": "One Ta lies between the sites, with 6 C at 2.20 to 2.36 Å and 6 Si at 2.24 to 2.48 Å. Only an atom's twelve nearest neighbours are counted, and others may be as near as the last.", "relaxation_energy_eV": {"HSE06": 0.4, "DD-r²SCAN": 0.42, "HISS": 0.46, "r²SCAN": 0.37}, "phonon_energy_meV": {"HSE06": 48, "DD-r²SCAN": 49, "HISS": 47, "r²SCAN": 48}, "Huang_Rhys_factor": {"HSE06": 7.3, "DD-r²SCAN": 7.6, "HISS": 8.7, "r²SCAN": 6.6}}, {"charge": -1, "net_spin_μB": 0, "structure_in_HSE06": "One Ta lies between the sites, with 6 C at 2.21 to 2.37 Å and 6 Si at 2.26 to 2.41 Å. Only an atom's twelve nearest neighbours are counted, and others may be as near as the last.", "relaxation_energy_eV": {"HSE06": 0.36, "DD-r²SCAN": 0.38, "HISS": 0.42, "r²SCAN": 0.32}, "phonon_energy_meV": {"HSE06": 49, "DD-r²SCAN": 51, "HISS": 49, "r²SCAN": 50}, "Huang_Rhys_factor": {"HSE06": 6.2, "DD-r²SCAN": 6.5, "HISS": 7.4, "r²SCAN": 5.5}}], "electron_capture": {"reaction": "Ta_i(0) + e⁻ → Ta_i(-1)", "centre": "neutral", "energy_released_eV": {"HSE06": 0.39, "DD-r²SCAN": 0.56, "HISS": 0.48, "r²SCAN": 0.26}, "barrier_on_the_curves_eV": {"HSE06": 0.0, "DD-r²SCAN": 0.02, "HISS": 0.0, "r²SCAN": 0.0}, "Marcus's_barrier_eV": {"HSE06": 0.0, "DD-r²SCAN": 0.02, "HISS": 0.0, "r²SCAN": 0.01}, "emitted_light_eV": {"DD-r²SCAN": 0.18, "HISS": 0.06}, "absorbed_light_that_frees_the_carrier_eV": {"HSE06": 0.79, "DD-r²SCAN": 0.98, "HISS": 0.94, "r²SCAN": 0.63}, "direct_multiphonon_cross_section_at_300_K_cm²": {"HSE06": 2e-15, "DD-r²SCAN": 1.3e-15, "HISS": 2.2e-15, "r²SCAN": 1.5e-15}, "its_range_among_the_hybrids_in_decades": 0.2, "in_HSE06": {"coupling_eV_per_u½Å": 0.029, "coupling_taken_at": "Ta_i(-1)", "Sommerfeld_factor_at_300_K": 1.0, "coefficient_at_300_K_cm³_per_s": 3.9e-08, "cross_section_cm²": {"150 K": 2.9e-15, "450 K": 1.5e-15}, "its_activation_energy_near_300_K_eV": -0.02}}, "hole_capture": {"reaction": "Ta_i(-1) + h⁺ → Ta_i(0)", "centre": "attractive", "energy_released_eV": {"HSE06": 2.75, "DD-r²SCAN": 2.95, "HISS": 3.21, "r²SCAN": 2.34}, "barrier_rests_on_an_extended_curve_in": "HSE06, DD-r²SCAN, HISS and r²SCAN", "barrier_on_the_curves_eV": {"HSE06": "over 2.5", "DD-r²SCAN": "over 2.5", "HISS": "over 2.5", "r²SCAN": "over 2.5"}, "Marcus's_barrier_eV": {"HSE06": "over 2.5", "DD-r²SCAN": "over 2.5", "HISS": "over 2.5", "r²SCAN": "over 2.5"}, "emitted_light_eV": {"HSE06": 2.35, "DD-r²SCAN": 2.52, "HISS": 2.74, "r²SCAN": 1.97}, "its_width_at_0_K_eV": {"HSE06": 0.39, "DD-r²SCAN": 0.4, "HISS": 0.41, "r²SCAN": 0.38}, "absorbed_light_that_frees_the_carrier_eV": {"HSE06": 3.11, "DD-r²SCAN": 3.32, "HISS": 3.62}, "doubts_on_the_cross_section": "In HSE06 the capture releases over three times its relaxation energy, where one vibration gives far too little, and other routes usually take over. An attractive centre often captures much faster through its hydrogen-like states.", "direct_multiphonon_cross_section_at_300_K_cm²": {"HSE06": "under 1e-24", "DD-r²SCAN": "under 1e-24", "HISS": "under 1e-24", "r²SCAN": "under 1e-24"}, "in_HSE06": {"coupling_eV_per_u½Å": 0.0027, "coupling_taken_at": "Ta_i(0)", "Sommerfeld_factor_at_300_K": 13.0}}, "agreement_between_methods": {"the_level_lies": {"in the gap's upper half": "HSE06, DD-r²SCAN, HISS and r²SCAN"}, "the_lower_barrier_on_the_curves_is": {"the electron's": "HSE06, DD-r²SCAN, HISS and r²SCAN"}, "the_electron's_capture_is": {"inverted": "HSE06, DD-r²SCAN and HISS", "not inverted": "r²SCAN"}, "the_hole's_capture_is": {"inverted": "HSE06, DD-r²SCAN, HISS and r²SCAN"}, "range_of_λ_among_the_hybrids_as_percent_of_its_mean": 14}, "atoms_in_HSE06": {"orbital_that_takes_the_carrier": "By Löwdin's projections at x = 0.5 and one k-point, which can make like atoms differ, it has 44% on Ta1 (mostly d), and 6% on the half of the atoms that is furthest from the defect.", "bonds_and_near_distances_that_change_most_Å_from_0_to_-1": ["Si3–C1 1.991 → 1.900", "Si1–C2 1.992 → 1.901", "Si2–C3 1.986 → 1.901", "Si4–Ta1 2.467 → 2.394", "Si5–Ta1 2.468 → 2.396", "Si6–Ta1 2.477 → 2.406"], "columns": "atom | place at x = 0, in Å from the defect's middle | move to x = 1, in Å | moments at x = 0 and 1, in μB | Bader charges likewise", "nearest_atoms": ["Ta1 | 0.00 0.00 0.00 | 0.00 0.00 0.04 | 0.37 0.00 | 0.46 0.32", "C1 | 0.01 1.94 1.04 | 0.01 0.06 -0.06 | 0.05 0.00 | -2.78 -2.80", "C2 | 1.68 -0.96 1.04 | 0.06 -0.02 -0.06 | 0.05 0.00 | -2.78 -2.79", "C3 | -1.68 -0.97 1.04 | -0.05 -0.03 -0.06 | 0.05 0.00 | -2.78 -2.78", "Si1 | 1.77 -1.01 -0.95 | 0.02 -0.01 0.03 | 0.03 0.00 | 2.66 2.69", "Si2 | -1.76 -1.02 -0.94 | -0.01 -0.01 0.02 | 0.03 0.00 | 2.66 2.68", "Si3 | 0.01 2.03 -0.95 | 0.00 0.02 0.03 | 0.03 0.00 | 2.66 2.69", "C4 | 0.00 -1.81 -1.50 | 0.00 0.01 0.01 | 0.01 0.00 | -2.69 -2.70", "C5 | -1.57 0.91 -1.50 | 0.01 0.00 0.01 | 0.01 0.00 | -2.69 -2.70", "C6 | 1.57 0.91 -1.50 | -0.01 -0.01 0.01 | 0.00 0.00 | -2.70 -2.71", "Si4 | 0.00 -1.84 1.65 | 0.00 0.06 -0.01 | 0.05 0.00 | 2.70 2.56", "Si5 | -1.59 0.92 1.65 | 0.05 -0.03 -0.01 | 0.05 0.00 | 2.71 2.56", "Si6 | 1.60 0.92 1.65 | -0.05 -0.03 -0.01 | 0.05 0.00 | 2.72 2.59"]}, "curves_in_HSE06": {"columns": "x | Q in u½Å | the cell's energy in eV above its own minimum, of Ta_i(0) | of Ta_i(-1). Brackets mark a point that the curve leaves out, as one charge's electrons are changing their state there or before it, and a dash one that wasn't obtained.", "points": ["-3.09 | -3.20 | 2.612 | –", "-2.27 | -2.35 | 1.404 | (2.223)", "-1.47 | -1.52 | 0.592 | (1.391)", "-0.68 | -0.71 | 0.132 | 0.705", "0.00 | 0.00 | 0.000 | 0.271", "0.25 | 0.26 | 0.019 | 0.158", "0.50 | 0.52 | 0.076 | 0.073", "0.75 | 0.78 | 0.173 | 0.019", "1.00 | 1.03 | 0.314 | 0.000", "1.69 | 1.75 | (0.727) | 0.163", "2.30 | 2.38 | – | 0.632", "2.88 | 2.98 | – | 1.430", "3.45 | 3.57 | – | 2.631"]}, "host_crystal": {"primitive_cell_Å": ["3.0779 0.0000 0.0000", "-1.5390 2.6655 0.0000", "0.0000 0.0000 10.0772"], "supercell_matrix": [[0, 4, 0], [2, -1, -1], [-5, -2, 0]], "nearest_image_Å": 12.3, "means_over_directions_in_r²SCAN": {"optical_permittivity": 6.64, "static_permittivity": 10.0, "mean_longitudinal_optical_phonon_meV": 121}, "masses_of_one_band_and_valley_in_HSE06": {"electron": {"density_of_states": 0.35, "harmonic_mean": 0.34}, "hole": {"density_of_states": 1.6, "harmonic_mean": 0.68}}}, "run_times": ["HSE06 relaxation and search for lower electronic states in our DFT code, 3 runs (161 atoms): 22 to 30 s each on one H100.", "HSE06 in our DFT code: both charges' relaxations, the points of both curves, and the searches for lower electronic states (161 atoms): 171 s on one H100.", "HSE06 relaxation of the perfect supercell, and band edges in the primitive cell, in our DFT code (160 atoms): 12 s on one H200.", "HSE06 electron–phonon couplings with the band edges in our DFT code (161 atoms): 117 s on one H100.", "DD-r²SCAN in our DFT code: both charges' relaxations, the points of both curves, and the searches for lower electronic states (161 atoms): 193 s on one H100.", "DD-r²SCAN relaxation of the perfect supercell, and band edges in the primitive cell, in our DFT code (160 atoms): 15 s on one H100.", "HISS in our DFT code: both charges' relaxations, the points of both curves, and the searches for lower electronic states (161 atoms): 219 s on one H100.", "HISS relaxation of the perfect supercell, and band edges in the primitive cell, in our DFT code (160 atoms): 33 s on one H200.", "r²SCAN in our DFT code: both charges' relaxations, the points of both curves, and the searches for lower electronic states (161 atoms): 1,009 s on 32 vCPUs (AMD EPYC 9755).", "r²SCAN relaxation of the perfect supercell, and band edges in the primitive cell, in our DFT code (160 atoms): 17 s on 32 vCPUs (AMD EPYC)."]}